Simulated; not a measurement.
{"formula": "FeS2", "space_group": "Pa-3", "property": "sound speeds, the Debye temperature, and rough estimates of the thermal conductivity", "method": {"name": "Christoffel's equation for sound, starting from the crystal as relaxed in MS2", "program": "VASP 6.6.1", "run_in": "MS2", "by_quantity": ["Debye temperature, longitudinal speed of sound, transverse speed of sound: MS2, from the elastic constants"], "in_general": "The elastic constants, from strained cells in the ground state's own method, give the speeds and the Debye temperature. Cahill's model gives the conductivity of a glass, and Slack's formula a rough one for the crystal, with no scattering calculated and the anharmonicity guessed from Poisson's ratio. In our test on 51 measured crystals, with r²SCAN's elastic constants, Slack's was typically off by a factor of 2.6, either way. The ground state's own program gives the stresses. Our own scripts fit the elastic constants to them, and apply the published formulas."}, "values": {"longitudinal_sound_speed_of_a_polycrystal_in_km/s": 8.13, "shear_sound_speed_of_a_polycrystal_in_km/s": 5.32, "Debye_mean_of_the_sound_speeds_in_km/s": 5.8, "highest_sound_speed_in_any_direction_in_km/s": 8.78, "lowest_sound_speed_in_any_direction_in_km/s": 4.88, "acoustic_impedance_of_a_polycrystal_in_MRayl": 40.5, "Debye_temperature_from_the_elastic_constants_in_K": 728, "least_lattice_thermal_conductivity_at_300_K_by_Cahill's_model_in_W/(m_K)": 1.39, "lattice_thermal_conductivity_at_300_K_by_Slack's_formula_in_W/(m_K)": 73.1}, "structure": {"cell": {"a": 5.429}, "sites": [["Fe", "4a", 0, 0, 0], ["S", "8c", 0.3875, 0.3875, 0.3875]], "relaxed_in": "MS2", "starting_structure": "a measured one from the Crystallography Open Database"}, "notes_on_the_results": {"notes": ["Sound, from the elastic constants by VASP's MS2: in a polycrystal 8.13 km/s lengthwise and 5.32 in shear, from a bulk modulus of 141 GPa, a shear modulus of 141 GPa and a density of 4.98 g/cm³. Its acoustic impedance is 40.5 MRayl.", "The three waves' speeds in km/s are 8.78, 4.88 and 4.88 along a. Over all directions they range from 4.88 to 8.78.", "Debye temperature: 728 K, from a mean speed of 5.80 km/s, which is over the single crystal's directions and weights the slowest waves most.", "Cahill's model gives 1.39 W/(m K) at 300 K for the conductivity that its lattice would have as a glass, which is roughly the least that it could have.", "Slack's formula gives 73 W/(m K) at 300 K, for 12 atoms in the primitive cell and a Grüneisen parameter of 1.04, which is only guessed from Poisson's ratio, 0.13. No scattering of phonons was calculated."]}, "run_times": {"this_calculation": ["The learned potential PET-OMat, finite-difference Hessian to precondition DFT's relaxation, 2 runs (12 atoms): 10 to 11 s each on 4 vCPUs (Intel Xeon).", "VASP, MS2 relaxation in a fixed cell for the elastic constants, 2 runs (12 atoms, 108 k-points, 3 steps): 5.8 to 6.9 min each on 16 vCPUs (Intel Xeon).", "Together these used 3.4 vCPU-hours."]}}